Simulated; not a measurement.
{"formula": "Sr2Bi2Ti2OF2", "space_group": "I4/mmm", "property": "surface energy and work function", "of": {"face": "(1 0 3)", "terminations": ["half a plane of TiO, with Bi at 0.77 Å beneath it as cut", "half a plane of TiO, with Bi at 0.71 Å beneath it as cut"]}, "method": {"name": "r²SCAN on a slab", "program": "dft", "known_error": "In our r²SCAN tests on four faces of Fe and Ni, work functions were 0.25 to 1.0 eV too low, and Fe's mean surface energy matched measurement; other magnets' are untested."}, "notes": ["Those differ slightly, which adds to the error of any difference between the runs, and can by itself fail a check.", "The surface stress is rough: in our test on one face of a metal, it went from 0.8 to 1.9 N/m with the mesh and the thickness.", "The moments are sizes, for each element's outermost atoms, however deep those lie. Each is within a sphere whose radius is about 0.4 of its atom's shortest bond, so a change in that bond at the face changes the value by that alone.", "The cut leaves half of one plane on each side, and a face that ends in a whole plane can have very different values.", "The slab's two sides differ, so its energy and stress are their means, and any pair of numbers is in the order of the terminations.", "The slab is bare and stoichiometric. A learned potential (PET-OMat) chose its cut and starting positions, from which r²SCAN relaxed it, with its middle held. A reconstruction may have been missed, and no other thickness was tried.", "The values leave out spin–orbit coupling.", "The remaining notes are on the crystal's structure and ground state.", "Without a U, r²SCAN can turn an insulating oxide or halide with moments into a metal.", "r²SCAN can give a metal moments that are too large, or that the real one lacks, and can choose the wrong order."], "caution": "Some of these results are doubtful; see the notes after them.", "values": {"mean_surface_energy_J_per_m2": 0.72, "work_function_eV": [3.15, 3.01], "mean_tensile_surface_stress_averaged_over_directions_N_per_m": 1.2, "outer_atoms_move_out_from_slab_middle_A": [{"Ti": -0.25, "O": -0.07}, {"Ti": -0.12, "O": -0.04}], "moment_within_spheres_of_topmost_atoms_μB": [{"Ti": 0.66}, {"Ti": 0.67}], "their_moment_within_spheres_in_the_crystal_μB": [{"Ti": 0.43}, {"Ti": 0.43}]}, "structure": {"cell": {"a": 4.135, "c": 21.483}, "sites": [["Sr", "4e", 0, 0, 0.1856], ["Bi", "4e", 0, 0, 0.4022], ["Ti", "4c", 0, 0.5, 0], ["O", "2a", 0, 0, 0], ["F", "4d", 0, 0.5, 0.25]], "relaxed_in": "r²SCAN", "starting_structure": "a calculated one from the Materials Project", "slab": {"atoms": 72, "thickness_A": 14.2, "surface_cell": {"a": 4.17, "b": 24.76, "gamma": 90.0}}}, "ground_state": {"method": "r²SCAN", "program": "dft", "energy_above_hull_meV_per_atom": 0, "magnetic_order": "antiferromagnetic"}, "notes_on_the_results": {"notes": ["The slab was started in the crystal's magnetic order, and no other was tried, but the spins of some Ti atoms near a face turned over.", "The cut breaks 7.8 Sr–Bi (3.48 Å), 3.9 Bi–Ti (2.89 to 2.98 Å), 3.9 Sr–F (2.48 Å), 3.9 Ti–Ti (2.88 to 2.97 Å) and 1.9 Ti–O (2.04 to 2.07 Å) bonds per nm², for the two new faces together.", "Another cut of this face gives 0.72 J/m², as the mean of its two sides.", "The remaining notes are on the crystal's structure and ground state.", "In its magnetic order, a distortion strains the crystal by up to 0.8% and shifts atoms by up to 0.06 Å, which is averaged out in the structure that is given.", "Spin–orbit coupling takes the ground state's density of states at the Fermi level from 0.06 to 0.01 per eV per atom."]}, "run_times": {"this_property": ["The learned potential PET-OMat, first guess at the structure, which DFT may not use (18 atoms): 10 s on 4 vCPUs (AMD EPYC).", "The learned potential PET-OMat, screening and relaxations of candidate slabs, 4 runs: from 43 s (at most 96 atoms, 1 face) to 3.0 min (at most 96 atoms, 9 faces) on 16 vCPUs, summing to 6.1 min.", "r²SCAN relaxation in a fixed cell, 5 runs (spin-polarised, cell with vacuum): from 51 s (18 atoms, 45 k-points, 5 steps) to 5.5 min (36 atoms, 36 k-points, 6 steps) on 16 vCPUs (AMD EPYC), summing to 15 min.", "r²SCAN single point, 3 runs (36 atoms, spin-polarised): from 17 min (49 k-points, cell with vacuum) to 73 min (390 k-points) on 16 vCPUs (AMD EPYC), summing to 1.9 h.", "r²SCAN single point (72 atoms, 39 k-points, spin-polarised, cell with vacuum): 22 min on 32 vCPUs (AMD EPYC).", "r²SCAN single point, 6 runs (spin-polarised): from 97 s (18 atoms, 91 k-points, cell with vacuum) to 4.9 min (36 atoms, 65 k-points, cell with vacuum) on 16 vCPUs (AMD EPYC), summing to 23 min.", "r²SCAN single point (36 atoms, 7×7×7 k-mesh, spin-polarised): 3.2 min on 32 vCPUs (AMD EPYC).", "r²SCAN relaxation in a fixed cell, 2 runs (spin-polarised, cell with vacuum): 23 min (36 atoms, 25 k-points, 4 steps) and 2.6 h (72 atoms, 18 k-points, 8 steps) on 16 vCPUs (AMD EPYC).", "Together these used 102 vCPU-hours.", "These runs were for 6 cuts of its faces together."]}}